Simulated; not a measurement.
{"formula": "ZrTi2InN", "space_group": "P4/mmm", "property": "relaxed structure and formation energy", "method": {"name": "r²SCAN", "program": "dft", "known_error": "On compounds other than oxides and halides in our tests, it missed measured formation enthalpies by 0.06 eV per atom and volumes by 1.6% on average. Its competing phases and elements may have used any of our builds. Put on one zero, their energies agreed within 0.13 meV per atom in nine of ten, but about one magnetic run in fifty ended in another state."}, "notes": ["A learned potential took the relaxation's first steps, and DFT finished it. No distortion of lower symmetry was looked for, except any that an order of spins or orbitals brings, so the crystal may be unstable against one.", "The hull is built from a list of measured and predicted phases of these elements, in the same method. Most of those were relaxed by a learned potential and then loosely by DFT, which in a few left the potential's cell as it was.", "In our tests the cohesive energies of 22 transition metals missed by 0.4 eV per atom on average, and a compound carries its elements' errors in proportion.", "The states at the Fermi level are averaged over about 0.1 eV.", "Our list of phases has no other structure of this formula, so none was compared."], "caution": "Some of these results are doubtful; see the notes after them.", "structure": {"cell": {"a": 4.173, "c": 4.59}, "sites": [["Zr", "1a", 0, 0, 0], ["Ti", "2e", 0, 0.5, 0.5], ["In", "1c", 0.5, 0.5, 0], ["N", "1b", 0, 0, 0.5]], "relaxed_in": "r²SCAN", "before_relaxation": {"source": "a calculated one from the Alexandria database", "space_group": "P4/mmm", "cell": {"a": 4.182, "c": 4.619}, "sites": [["Zr", "1a", 0, 0, 0], ["Ti", "2e", 0, 0.5, 0.5], ["In", "1c", 0.5, 0.5, 0], ["N", "1b", 0, 0, 0.5]]}}, "values": {"formation_energy_eV_per_atom": -0.989, "energy_above_hull_meV_per_atom": 59, "cohesive_energy_eV_per_atom": 5.44, "band_gap_eV": 0.0, "states_at_fermi_level_per_eV_per_atom": 0.45, "unenhanced_sommerfeld_coefficient_mJ_per_K2_per_mol_of_atoms": 1.05, "density_g_per_cm3": 6.56, "volume_Å3_per_atom": 15.98, "magnetic_order": "antiferromagnetic", "kind_of_order_is_decided_in_this_method": true, "net_moment_μB_per_formula_unit": 0.0, "dimensions_of_bonding": 3, "is_polar": false, "nearest_neighbours_Å": {"Ti–N": 2.09, "Zr–N": 2.3, "Zr–In": 2.95}, "neighbours": {"Zr": "2 N at 2.30 Å (180° apart), 4 In at 2.95 Å and 8 Ti at 3.10 Å", "Ti": "2 N at 2.09 Å (180° apart), 4 Ti at 2.95 Å, 4 Zr at 3.10 Å and 4 In at 3.10 Å", "In": "4 Zr at 2.95 Å and 8 Ti at 3.10 Å [cuboctahedron]", "N": "4 Ti at 2.09 Å and 2 Zr at 2.30 Å [NTi₄Zr₂ octahedron]"}, "lowest_mixture_of_other_formulas": [{"formula": "Ti2N", "space_group": "P4_2/mnm", "share_of_atoms": 0.6, "formation_energy_eV_per_atom": -1.458, "structure_is_from": "the Materials Project"}, {"formula": "ZrIn", "space_group": "P4/mmm", "share_of_atoms": 0.4, "formation_energy_eV_per_atom": -0.434, "structure_is_from": "the Materials Project"}], "energy_above_that_mixture_meV_per_atom": 59}, "notes_on_the_results": {"notes": ["The formation energy is relative to ω-Zr (lower in r²SCAN than its usual form), ω-Ti (lower in r²SCAN than its usual form), tetragonal In and N₂ molecules.", "Only some starts reach its moments, and DFT often gives such a metal moments that the real one lacks, so this one's may not be real."]}, "run_times": {"relaxation_and_ground_state": ["The learned potential PET-MAD, first guess at the structure, which DFT may not use (5 atoms): 14 s on 4 vCPUs (AMD EPYC).", "r²SCAN single point, 14 runs: from 5 s (5 atoms, 400 k-points, light settings) to 19 s (10 atoms, 200 k-points, spin-polarised, light settings) on 4 vCPUs (AMD EPYC), summing to 2.7 min.", "r²SCAN single point (10 atoms, 576 k-points, spin-polarised): 16 s on 16 vCPUs (AMD EPYC).", "r²SCAN relaxation, 4 runs (5 atoms): from 10 s (490 k-points, 5 steps) to 20 s (490 k-points, spin-polarised, 4 steps) on 4 vCPUs (AMD EPYC), summing to 64 s.", "r²SCAN relaxation (10 atoms, 250 k-points, spin-polarised, 5 steps): 18 s on 16 vCPUs (AMD EPYC).", "r²SCAN single point with band energies (10 atoms, 576 k-points, bands at 255 k-points, spin-polarised): 21 s on 16 vCPUs (AMD EPYC).", "Together these used 31 vCPU-minutes."]}}